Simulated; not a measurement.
{"formula": "La12Ni6Ga", "space_group": "Im-3", "property": "electric field gradients and quadrupole couplings", "method": {"name": "r²SCAN", "program": "our DFT code", "known_error": "In our tests on 74 crystals, 83 quadrupole couplings of various elements lay typically 10% from the measured ones, and within 25% four times in five, though small ones can be far off."}, "notes": ["The gradients are for atoms at rest. Vzz is the tensor's principal value of largest size. A coupling is the size of eQVzz/h, for the isotope's tabulated quadrupole moment Q (Stone, IAEA, INDC(NDS)-0833, 2021).", "The gradient at Ni is less sure than the known error says. In our repeats of gradients over 0.3 × 10²¹ V/m² that passed our other checks, our DFT code's and VASP's sizes differed by over a quarter at 17 of 48 sites of Ni and 12 of 44 of Ir, against 4% of all others."], "caution": "Some of these results are doubtful; see the notes after them.", "structure": {"cell": {"a": 10.156}, "sites": [["La", "24g", 0, 0.1807, 0.3092], ["Ni", "12e", 0.1265, 0, 0.5], ["Ga", "2a", 0, 0, 0]], "relaxed_in": "r²SCAN", "starting_structure": "a calculated one from the Alexandria database"}, "values": {"sites": {"La": {"Vzz_1e21_V_per_m2": -5.98, "asymmetry": 0.6, "Vzz_axis": "at 74° to its shortest bond (to Ni)", "isotope": "139La", "quadrupole_coupling_size_MHz": 29.8, "highest_NQR_line_MHz": 6.14}, "Ni": {"Vzz_1e21_V_per_m2": 6.83, "asymmetry": 0.5, "isotope": "61Ni", "quadrupole_coupling_size_MHz": 26.8, "highest_NQR_line_MHz": 13.9}, "Ga": {"Vzz_1e21_V_per_m2": 0.0}}}, "ground_state": {"method": "r²SCAN", "program": "our DFT code", "energy_above_hull_meV_per_atom": 0, "magnetic_order": "none"}, "notes_on_the_results": {"notes": ["At Ni, a coarser mesh of k-points may change the gradient by up to a quarter, or by 0.04 × 10²¹ V/m² where it is small."]}, "run_times": {"this_property": ["Our DFT code, r²SCAN single point with electric field gradients, 2 runs (19 atoms): 15 s (6×6×6 k-mesh) and 20 s (8×8×8 k-mesh) on 16 vCPUs (AMD EPYC)."]}}